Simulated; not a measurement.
{"what": "Modifying a surface, as before an etch: added HBr, on bare α-quartz SiO₂(0001), closed by siloxane bridges", "coverage": "10 HBr molecules in the cell, which is 7.0 per nm², or 10/7 for each (1×1) cell of the unreconstructed face", "series": "The coverage changes, through 1, 2, 4, 5, 7 and 10 in the cell.", "method": "Plane-wave PAW DFT in our DFT code, with a smooth cutoff centred on 570 eV, a Γ-centred 2×2 mesh, a dipole correction, and Gaussian smearing of 0.02 eV, extrapolated to zero. Slabs and gases were relaxed in r²SCAN+rVV10. RPBE, rev-vdW-DF2 and HSE06 are single points on the r²SCAN+rVV10 structures and lattice, and of those only rev-vdW-DF2 has dispersion. The cell keeps the untreated lattice, so a modified layer can be strained. Energies have no zero-point, thermal or spin–orbit terms, and none is a barrier. Each slab's energy had a search for lower electronic states, spin-polarised ones included (a lighter one in HSE06). Each gas is the lowest of a few shapes, in each functional's own lowest spin, which needn't be the measured ground state.", "starting_surface": "H₁₄O₇₇Si₃₅, over 143.6 Å². The slab was cut from the bulk crystal, with five planes of Si. Its lowest layers are held at the bulk's places, and their cut bonds are capped with OH. Its top was annealed with the learned potential PET-MAD-S 1.6, and r²SCAN+rVV10 then chose among several forms. Its highest filled level lies at its back.", "search": "Basin hopping with short anneals, on the learned potentials PET-MAD-XS and PET-MAD-S (1.6), which have no spin, tried 8,425 structures, with the added atoms on the surface, in its bonds and beneath it. From the lowest, 400 more were tried on another learned potential. The lowest structures with other added elements were also tried here, first on a learned potential. The structure shown was missed by this coverage's own search, and made from the lowest with another element in the added one's place. The surface's own atoms could move, but none was added or lost. A structure didn't count if a molecule had come off (but for a hydride that hydrogen bonds hold), if two like added atoms had bonded, if one lay among the held atoms, or if it stood over 6 Å above the starting top. DFT calculated 22 of them and relaxed 18, with PET-MAD-S choosing the optimiser's steps. The lowest in this cell needn't be the real surface's form, nor one that it can reach.", "known_errors": "This surface's values haven't been checked against measurements. On elemental metals, r²SCAN+rVV10 overbound 14 measured adatoms by a mean 12% of their bonds (0.41 eV), and RPBE erred by 5%. Against nine measured enthalpies of reactions among main-group gases, the bare electronic energies were off by a mean 2% (0.16 eV) in r²SCAN+rVV10, 8% in RPBE, 5% in rev-vdW-DF2 and 2% in HSE06. Against four of tungsten's fluorides, which also lack spin–orbit coupling, r²SCAN+rVV10 overbound by a mean 7% (0.9 eV). Removal energies haven't been checked against measurements, and aren't etch rates. They can jump by several eV between coverages, with how well the hole heals. Of about 1,600 whose remaining atoms another calculation also reached, a fifth were over 10% lower with the rest in its lowest known form. RPBE's removal energies can be far below the others'. In one test each on Si, TiN and HfO₂, relaxing the slabs in RPBE at its own volume raised them by 1, 5 and 19% (up to 0.65 eV), which closed under a fifth of that difference. A second search, twice as hard and from another seed, ended over 0.05 eV a cell above or below the first in 3 of 78 plain overlayers, and in 33 of 76 rebuilt layers. Those 33 differed by a median 3% of the mean reaction energy (0.04 eV), and four by over 10%. On the same structures and one k-point, VASP differed from our DFT code by a mean 0.7% in both 173 reaction energies (0.01 eV) and 100 removal energies (0.03 eV). Lower structures can still have been missed. A rebuilt layer's shift of levels depends on the structure that its search ended in, which all the methods share. In 76 such layers a second search moved it by a mean 22% (0.24 eV) in r²SCAN+rVV10, and by up to 2 eV, with a change of sign. It moved 78 plain overlayers' shifts by a mean 4%, and seven of those by 0.05 to 0.5 eV.", "lowest_structure_in_r²SCAN+rVV10": "Back bonds broken in the cell: 14. Added atoms that lie beneath a neighbour, other than H on N, O or a halogen: 0. Atoms other than H, N, O, S and halogens that lie over 1.2 Å from the starting places that they best match: 14 Si (up to 2.6 Å). With so many moved, another matching of the atoms could give far fewer broken and new bonds. Still whole: 3 of the 10 HBr. New bonds among the surface's own atoms: 7 Si–O.", "reaction_energies_eV (negative is downhill)": [{"reaction": "HBr(g) → HBr(surface, split or whole)", "mean_from_the_starting_surface": {"r²SCAN+rVV10": -0.58, "RPBE": -0.22, "rev-vdW-DF2": -0.55, "HSE06": -0.33}, "methods_on_its_sign": "they agree", "mean_from_7_to_10_in_the_cell": {"r²SCAN+rVV10": -0.21, "RPBE": 0.04, "rev-vdW-DF2": -0.2, "HSE06": -0.06}}], "taking_off_an_atom": {"about": "The energy to take one atom of the surface into the gas, alone or with ligands from within 5 Å. PET-MAD-S ranked up to 12 unlike atoms that have enough within that reach, mostly with only their own and the nearest others, and DFT relaxed what the easiest of those left behind. That had no further search, so each value is an upper bound on its reaction's energy in this cell. A lone atom was taken from a modified site. Bonds and moves are net changes, since a like atom can drop into the hole. Only these products were tried.", "from_this_surface": [{"leaves_as": "SiBr₄(g)", "its_unpaired_electrons_in_r²SCAN+rVV10": 0, "energy_eV": {"r²SCAN+rVV10": 6.07, "RPBE": 4.55, "rev-vdW-DF2": 5.47, "HSE06": 5.45}, "methods_on_the_sign": "they agree", "bonds_cut": {"Si–O": 3, "Si–Br": 2, "Br–H": 3}, "net_bonds_gained_by_the_rest": {"Si–O": 2, "Br–H": 2, "O–H": 1, "Si–Br": -1}, "its_ligands": "It had 1 of its 4 ligands, but by the net change it left 1 of those behind, and took 4 from other atoms.", "atoms_tried": 2, "largest_move_of_the_rest_Å": 5.93, "with_the_rest_in_its_lowest_known_form": {"about": "Another calculation reached a lower structure of the remaining atoms, by taking SiBr₄ off the surface with added HBr (10 in the cell), in another structure of that surface. Getting there from this one may take several hops, which weren't calculated.", "energy_eV": {"r²SCAN+rVV10": 2.44, "RPBE": 1.07, "rev-vdW-DF2": 2.14, "HSE06": 1.71}}}, {"leaves_as": "H₂O(g)", "its_unpaired_electrons_in_r²SCAN+rVV10": 0, "energy_eV": {"r²SCAN+rVV10": 1.04, "RPBE": 0.29, "rev-vdW-DF2": 0.85, "HSE06": 0.71}, "methods_on_the_sign": "they agree", "bonds_cut": {"O–H": 1, "Si–O": 1}, "net_bonds_gained_by_the_rest": {"Si–O": 1}, "its_ligands": "It had 1 of its 2 ligands, and took 1 from other atoms.", "atoms_tried": 12, "largest_move_of_the_rest_Å": 1.28}]}, "the_modified_layer": {"about": "All in r²SCAN+rVV10, as means over each group. For the surface's own atoms, two numbers are the values before and after the modification. Bonds are judged by distance. A back bond joins two of the starting surface's atoms, other than H and terminal groups, and counts as broken once it's 25% longer or another atom has gone into it. ICOHP (more negative for a stronger covalent bond, and not a bond energy) and the bond order ICOBI come from our DFT code's own, still provisional projection, and compare only between bonds of the same elements. Bader's charges are left out where their basins are in doubt. Löwdin's depend on the projection, and show only trends.", "added_atoms": [{"atoms": "7 Br, bonded to 1 Si", "height_over_those_Å": 1.93, "Bader_charge_e": -0.72, "Löwdin_charge_e": -0.2, "Br–Si": {"length_Å": 2.233, "ICOHP_eV": -6.69, "ICOBI": 0.85}}, {"atoms": "3 Br, bonded to 1 H", "height_over_those_Å": 0.31, "Bader_charge_e": -0.19, "Löwdin_charge_e": -0.14, "Br–H": {"length_Å": 1.438, "ICOHP_eV": -6.75, "ICOBI": 0.89}}, {"atoms": "7 H, bonded to 1 O", "height_over_those_Å": 0.76, "Bader_charge_e": 0.62, "Löwdin_charge_e": 0.4, "H–O": {"length_Å": 0.966, "ICOHP_eV": -9.03, "ICOBI": 0.75}}, {"atoms": "3 H, bonded to 1 Br", "height_over_those_Å": -0.31, "Bader_charge_e": 0.18, "Löwdin_charge_e": 0.19, "H–Br": {"length_Å": 1.438, "ICOHP_eV": -6.75, "ICOBI": 0.89}}], "lowest_and_highest_added_atom_over_the_starting_top_Å": [1.3, 5.39], "mean_distance_to_the_nearest_like_added_atom_Å": {"H": 3.86, "Br": 4.04}, "the_surface's_atoms": [{"atoms": "7 O, bonded to 1 H of the added atoms", "rise_Å": 0.69, "Bader_charge_e": [-1.67, -1.47], "change_of_Löwdin_charge_e": 0.05, "back_bonds_an_atom": {"before": 2.0, "kept": 1.0, "broken": 1.0}, "kept_back_bonds": {"to": "Si", "length_Å": [1.609, 1.606], "ICOHP_eV": [-9.01, -9.12], "ICOBI": [0.745, 0.82]}}, {"atoms": "7 Si, bonded to 1 Br of the added atoms", "rise_Å": 0.93, "Bader_charge_e": [3.35, 3.24], "change_of_Löwdin_charge_e": -0.2, "back_bonds_an_atom": {"before": 4.0, "kept": 3.0, "broken": 1.0}, "kept_back_bonds": {"to": "O", "length_Å": [1.606, 1.608], "ICOHP_eV": [-9.12, -8.97], "ICOBI": [0.757, 0.787]}}], "broken_back_bonds_in_the_cell": 14, "held_by_hydrogen_bonds_alone": {"HBr": 3}}, "levels_eV": {"about": "The edges are the highest filled and lowest empty levels on the mesh, from the vacuum over the top face. The whole slab's are often states of its untreated back, so the upper half's take only levels with a third or more of their weight above about the starting slab's middle, and can jump by 1 eV or more as a level crosses that share. They are a thin slab's, which may be surface states, and aren't the bulk's ionisation energy or electron affinity.", "edges": {"r²SCAN+rVV10": {"before": {"whole_slab": [-8.75, -2.26], "upper_half": [-8.84, -1.56]}, "after": {"whole_slab": [-7.52, -1.77], "upper_half": [-7.52, -1.77]}}, "HSE06": {"before": {"whole_slab": [-9.69, -1.99], "upper_half": [-9.74, -1.36]}, "after": {"whole_slab": [-8.09, -1.56], "upper_half": [-8.09, -1.56]}}}, "rise_of_the_vacuum_level_over_the_held_atoms'_potential": {"r²SCAN+rVV10": -0.55, "RPBE": -0.49, "rev-vdW-DF2": -0.58, "HSE06": -0.6}}, "other_structures": {"others_that_r²SCAN+rVV10_relaxed_to_within_0.01_to_0.2_eV_a_cell": 0, "some_with_other_sites_or_bonds (which needn't be the next lowest)": [{"r²SCAN+rVV10_energy_above_this_one_eV_a_cell": 0.81, "added_atoms": "8 H bonded to 1 O; 7 Br bonded to 1 Si; 2 Br bonded to 1 H; 2 H bonded to 1 Br; 1 Br held by hydrogen bonds alone. Broken bonds of the surface's own: 22. New ones: 15."}]}, "structure": {"about": "Relaxed in r²SCAN+rVV10, in Cartesian Å, and without its 63 deepest atoms.", "cell": [[12.878, 0.0, 0.0], [-6.439, 11.153, 0.0], [0.0, 0.0, 27.0]], "added": ["Br 2.45 8.45 15.33", "H 3.65 9.23 15.25", "H 1.33 10.64 15.04", "Br 5.54 10.72 14.98", "Br 7.23 0.79 14.78", "H 11.32 0.20 13.87", "Br 0.85 4.45 12.19", "Br 9.12 6.05 12.19", "Br -4.66 10.83 12.19", "Br -0.12 9.21 12.17", "Br 4.47 7.65 12.16", "Br 5.38 2.91 12.16", "Br 9.95 1.28 12.15", "H 6.72 0.29 11.39", "H 10.38 3.45 11.33", "H 1.18 6.60 11.30", "H -3.44 8.19 11.29", "H 2.09 1.81 11.29", "H 5.74 4.99 11.27", "H 4.76 9.73 11.23"], "others": ["O 5.15 10.34 10.58", "O 6.94 0.75 10.58", "O 6.06 5.55 10.54", "O -2.24 3.94 10.54", "O 2.35 2.33 10.52", "O 1.43 7.11 10.52", "O -3.18 8.70 10.51", "Si 6.28 2.18 10.25", "Si -2.91 5.37 10.24", "Si 1.69 3.77 10.24", "Si 0.76 8.54 10.24", "Si -3.83 10.14 10.23", "Si 5.37 6.96 10.23", "Si 10.89 0.58 10.23", "O 7.43 3.17 9.72", "O 1.91 9.54 9.72", "O -0.85 1.58 9.72", "O 6.51 7.96 9.71", "O 2.84 4.76 9.71", "O -1.76 6.36 9.71", "O -2.68 11.13 9.70", "O 0.53 3.72 9.12", "O 8.81 5.31 9.12", "O -5.00 10.10 9.11", "O 9.73 0.52 9.11", "O 5.14 2.12 9.11", "O 4.21 6.90 9.11", "O -0.39 8.50 9.10", "Si 7.82 4.17 8.51", "Si -0.45 2.59 8.51", "Si 2.30 10.54 8.51", "Si 6.90 8.96 8.51", "Si 3.23 5.77 8.50", "Si 4.15 0.98 8.50", "Si -1.37 7.36 8.50", "O 7.46 0.09 7.84", "O 5.62 9.66 7.83", "O 6.55 4.87 7.83", "O -1.73 3.28 7.83", "O 2.87 1.69 7.82", "O 1.95 6.46 7.82", "O -2.65 8.06 7.82", "O 8.58 3.33 7.36", "O 0.30 1.74 7.36", "O 7.66 8.12 7.35", "O 3.05 9.70 7.35", "O 3.98 4.92 7.35", "O -0.62 6.51 7.34", "O 4.89 0.14 7.34", "Si 10.02 3.07 6.69", "Si 1.74 1.48 6.69", "Si 4.50 9.44 6.69", "Si 5.42 4.66 6.69", "Si -0.10 11.04 6.69", "Si 0.82 6.26 6.69", "Si -3.78 7.85 6.69", "O 10.06 1.57 6.09", "O -4.66 11.13 6.09", "O -0.06 9.54 6.09", "O 4.54 7.95 6.09", "O 0.86 4.76 6.09", "O 5.46 3.17 6.09", "O 9.13 6.35 6.09"]}, "run_times": ["r²SCAN+rVV10 relaxation of the starting surface in our DFT code, with other functionals' single points (126 atoms): 661 s on 16 vCPUs (AMD EPYC).", "r²SCAN+rVV10 relaxations of a gas in our DFT code, with other functionals' single points, 3 runs (2 to 5 atoms): 101 to 800 s each on 8 vCPUs (AMD EPYC, Intel Xeon).", "relaxations with the treatment undone, on the learned potential PET-MAD-S (1.6): 37 s on 16 vCPUs (AMD EPYC 9755).", "HSE06 single points in our DFT code, from r²SCAN+rVV10's states (126 atoms): 1,270 s on 32 vCPUs (Intel Xeon).", "basin hopping on the learned potentials PET-MAD-XS and PET-MAD-S (1.6), 2 runs (146 atoms): 4,558 to 5,020 s each on 16 vCPUs (AMD EPYC).", "random changes to structures, with no calculation, 2 runs: 8 to 9 s each on 4 vCPUs (Intel Xeon).", "relaxations with a learned potential, and not DFT, 4 runs (146 atoms): 1 to 58 s each on one shared H100.", "r²SCAN+rVV10 relaxations of a coverage's candidates in our DFT code, with other functionals' single points, 3 runs (146 atoms): 340 to 4,534 s each on 16 vCPUs (AMD EPYC, Intel Xeon 6975P-C).", "r²SCAN+rVV10 relaxations of the surfaces that products leave behind, in our DFT code, with other functionals' single points (141 atoms): 2,466 s on 16 vCPUs (Intel Xeon 6975P-C).", "HSE06 single points in our DFT code, from r²SCAN+rVV10's states (146 atoms): 83 s on one H100."]}